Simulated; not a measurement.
{"formula": "Gd2(CO3)3", "space_group": "I2_13", "property": "band gap", "method": {"name": "HSE06, without phonons or spin–orbit coupling", "program": "dft", "known_error": "In our tests on 19 crystals other than halides to which it gave over 6 eV, HSE06 missed the measured gap, mostly an edge of absorption, by 0.65 eV on average, and was usually too narrow."}, "notes": ["The least direct gap is taken within one spin.", "HSE06's band edges were sought on its k-mesh, at points where the ground state's bands lie at or near their edges, and where its own levels pointed to a narrower gap. So a place that symmetry doesn't fix is usually taken from those bands, and is only rough.", "HSE06 with spin–orbit coupling isn't set up here for magnets.", "Coordinates of k are in the reciprocal axes of the conventional cell.", "The remaining notes are on the crystal's structure and ground state.", "r²SCAN can choose the wrong magnetic order, or give one to a crystal that really has none."], "caution": "The crystal's structure or ground state is in some doubt; see the notes after the results.", "values": {"band_gap_eV": 7.56, "gap_type": "between opposite spins", "valence_top_at": "H", "conduction_bottom_at": "near k = (0.67, 0, 0)", "least_direct_gap_eV": 7.59, "least_direct_gap_at": "H", "band_gap_with_spin_orbit_eV": null}, "structure": {"cell": {"a": 9.224}, "sites": [["Gd", "8a", 0.0272, 0.0272, 0.0272], ["C", "12b", 0.335, 0, 0.25], ["O", "12b", 0.4744, 0, 0.25], ["O", "24c", -0.0046, 0.129, 0.2681]], "relaxed_in": "r²SCAN", "starting_structure": "a guess, made by putting other elements into another crystal's structure, and relaxing or resizing it with learned potentials"}, "ground_state": {"method": "r²SCAN", "program": "dft", "energy_above_hull_meV_per_atom": 0, "band_gap_eV": 4.86, "magnetic_order": "ferromagnetic", "kind_of_order_is_decided_in_this_method": false}, "notes_on_the_results": {"notes": ["The valence top is in the majority spin, and the conduction bottom in the other.", "At their nearest, the two edges' k-points lie 0.23 Å⁻¹ apart.", "The remaining notes are on the crystal's structure and ground state.", "The magnetic order is undecided, since the lowest states are too close to rank with confidence."]}, "run_times": {"this_property": ["HSE06 single point with band energies (28 atoms, 3×3×3 k-mesh, bands at 4 k-points, spin-polarised): 2.4 min on 16 vCPUs (Intel Xeon)."]}}